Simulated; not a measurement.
{"formula": "Au", "space_group": "P6_3/mmc", "property": "phonon-limited electrical resistivity", "method": {"name": "Harmonic phonons and their coupling to the electrons by linear response in PBEsol, with spin–orbit coupling, and then the Boltzmann equation, whose result our own script scales to the converged plasma energy", "program": "dft", "known_error": "In our tests on 16 heavy metals it gave 0.6 to 1.3 times the measured resistivities, and typically 0.85 times."}, "notes": ["The mesh of phonons stands for a supercell 11 Å wide. The electrons' smearing of 0.4 eV, with which the phonons were calculated, can hide a weak charge-density wave. For the sums over the Fermi surface, the phonons and their coupling were interpolated onto a much denser mesh.", "The resistivity that is given without an axis is the inverse of the conductivity's mean over directions, the mean free path is a mean too, and the plasma energy a root mean square.", "The mean free path isn't scaled to the converged plasma energy, and its convergence with the mesh for the Fermi surface wasn't checked. With an eighth of the points on the mesh for the Fermi surface, the resistivity comes out within 1%, and the wire's differs by under 1%. The full mesh's density of states is within 3% of the converged one. The phonons' own mesh wasn't refined.", "In our tests on 19 superconductors, which were without spin–orbit coupling, λ in PBEsol missed the value inferred from experiment by a factor of 1.4 on average.", "It's in PBEsol since we don't run r²SCAN's linear response with spin–orbit coupling."], "caution": "Some of these results are doubtful; see the notes after them.", "structure": {"cell": {"a": 2.894, "c": 9.681}, "sites": [["Au", "2a", 0, 0, 0], ["Au", "2c", "1/3", "2/3", 0.25]], "relaxed_in": "r²SCAN", "starting_structure": "a calculated one from the Open Quantum Materials Database"}, "values": {"resistivity_300K_microohm_cm": 3.4, "resistivity_by_axis_300K_microohm_cm": {"a": 3.3, "c": 3.6}, "resistivity_rise_300K_percent_per_K": 0.34, "resistivity_77K_microohm_cm": 0.74, "resistivity_of_8nm_wire_along_best_of_three_axes_300K_microohm_cm": 9.5, "current_weighted_mean_free_path_300K_nm": 26, "drude_lifetime_300K_fs": 21, "electronic_thermal_conductivity_by_wiedemann_franz_300K_W_per_m_K": 220, "plasma_energy_eV": 8.3, "plasma_energy_by_axis_eV": {"a": 8.4, "c": 8.2}, "root_mean_square_fermi_speed_1e6_m_per_s": 1.2, "states_of_both_spins_at_fermi_level_per_eV_per_atom": 0.31, "electron_phonon_coupling_lambda": 0.22, "transport_electron_phonon_coupling": 0.21, "phonon_energy_below_which_half_of_the_transport_coupling_lies_meV": 8.9, "phonon_energy_below_which_half_of_the_resistivity_at_77K_lies_meV": 8.6}, "measured": ["Measured on Au (Fm-3m): electron–phonon coupling constant 0.13 (femtosecond pump-probe reflectivity).", "Measured on Au (Fm-3m): plasma energy 9 eV.", "Measured on Au (Fm-3m): plasma energy 9.01 eV (unscreened Drude value).", "Measured on Au (phase not stated): plasma energy 9.03 eV (Drude parameter).", "Measured on Au (Fm-3m): plasma energy 8.7 eV.", "Measured on Au (Fm-3m): plasma energy 9.03 eV.", "Measured on Au (Fm-3m): plasma energy 9 eV (approximate, Drude plasma energy).", "Measured on Au (fcc, Fm-3m): resistivity 2.2 μΩ cm (300 K).", "Measured on Au (fcc, Fm-3m): resistivity 2.19 μΩ cm (273 K).", "Measured on Au (Fm-3m): resistivity 2.22 μΩ cm (293 K).", "Measured on Au (Fm-3m): resistivity 2.2 μΩ cm (bulk value).", "Measured on Au (fcc, Fm-3m): resistivity 2.4 μΩ cm (293 K).", "Measured on Au (fcc, Fm-3m): resistivity 2.3 μΩ cm (293 K).", "Measured on Au (Fm-3m): resistivity 2.21 μΩ cm (at 293 K)."], "ground_state": {"method": "r²SCAN", "program": "dft", "energy_above_hull_meV_per_atom": 0, "magnetic_order": "none"}, "notes_on_the_results": {"notes": ["The values aren't for the structure given, but for the one to which it relaxes again in PBEsol without spin–orbit coupling, where its volume is 3.1% smaller.", "In μΩ cm, the resistivity is 1207 times the transport coupling, λ_tr, over the square of the plasma energy in eV, times 0.99 for how fully 300 K excites the phonons, and times 0.96 for the rest: the current favours the states that scatter least, and the bands change within kT of the Fermi level. The rise with temperature and the value at 77 K are by Ziman's formula, which at 77 K lay 10 to 80% above the full Boltzmann equation in our tests.", "The wire is a square one along a, the best of three directions at right angles, whose walls scatter every electron diffusely. Wires in other directions may differ: in our two tests on cubic metals, they gave up to 7% more in NiAl, and about twice as much in ReO₃."]}, "run_times": {"this_property": ["PBEsol single point (4 atoms, 192 k-points): 4 s on 4 vCPUs (Intel Xeon).", "PBEsol relaxation, 2 runs (4 atoms): 8 s (676 k-points, 5 steps) and 26 s (3,703 k-points, 8 steps) on 4 vCPUs (Intel Xeon).", "PBEsol+SOC DFPT electron–phonon coupling with its ground state, Boltzmann resistivity and Eliashberg equations (4 atoms, 864 k-points, 32-point q-mesh, 10,976-point fine k- and q-mesh): 16 min on 60 vCPUs (Intel Xeon).", "Together these used 16 vCPU-hours."]}}